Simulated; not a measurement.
{"formula": "RbBr", "space_group": "Fm-3m", "property": "the optical frequencies, with the atoms that move in each", "method": {"name": "lattice dynamics at Γ, starting from the crystal as relaxed in PBEsol", "program": "our DFT code", "run_in": "PBEsol", "as_run": ["Our DFT code calculated the vibrations at Γ by perturbation theory in PBEsol, for the relaxed crystal."], "in_general": "The harmonic frequencies at the zone centre of the primitive cell are calculated in the ground state's own method and magnetic order, for a metal or an insulator. They leave out the longitudinal shift, anharmonicity and the rest of the zone, so they can't show that a crystal is stable. Against 15 or more crystals' measurements, r²SCAN's and HSE06's highest frequency was typically 2 or 3% off, more if soft. Our DFT code gives the force constants, or VASP the forces on displaced atoms, from which our own scripts take them. The scripts impose the crystal's symmetry and the acoustic sum rule, and find the modes."}, "notes": ["Our DFT code calculated the vibrations at Γ by perturbation theory in PBEsol, for the relaxed crystal."], "structure": {"cell": {"a": 6.845}, "sites": [["Rb", "4a", 0, 0, 0], ["Br", "4b", 0.5, 0.5, 0.5]], "relaxed_in": "PBEsol", "starting_structure": "a measured one from the Crystallography Open Database"}, "values": {"lowest_optical_vibration_at_Γ_in_cm⁻¹": 85, "highest_vibration_at_Γ_without_the_longitudinal_shift_in_cm⁻¹": 85}, "notes_on_the_results": {"notes": ["Optical vibrations at Γ in cm⁻¹: 85 (×3). Its kinetic energy is 52% Br and 48% Rb. In a polar crystal these are the transverse frequencies.", "Each element's frequency in cm⁻¹, if one of its atoms moved in every primitive cell, all in step, with the other atoms held, as a root mean square over sites and directions: Rb 59 and Br 61. The root mean square of all the frequencies at Γ, with the three acoustic ones as zero, is 60 cm⁻¹."]}, "run_times": {"this_calculation": ["Our DFT code, PBEsol DFPT Γ-point phonons with their ground state (2 atoms, 5×5×5 k-mesh): 2 s on 4 vCPUs (Intel Xeon)."]}}